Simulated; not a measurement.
{"formula": "In8As7P", "space_group": "F-43m", "property": "point defect", "of": {"defect": "Fe on In's site", "site": ["In", "16e", 0.6228, 0.6228, 0.6228]}, "method": {"name": "HSE06 supercell at one k-point, with the atoms held where r²SCAN+rVV10 left them after a search in PBEsol, and corrected for its size", "program": "VASP 6.6.1, with our DFT code for the band gap and the permittivities, and pydefect 0.10.1 for the correction", "known_error": "Twelve levels of V to Ni in five semiconductors, none an oxide or halide, lay 0.2 eV too near the valence band on average and up to 0.75."}, "notes": ["Where Fe has a partly filled d or f shell, its levels are less sure, since its structures and spins are r²SCAN's, and a hybrid too can misplace such a shell.", "Only the nearest neighbours are listed, so longer bonds may be left out."], "caution": "The crystal's structure or ground state is in some doubt; see the notes after the results.", "structure": {"cell": {"a": 12.114}, "sites": [["In", "16e", 0.1251, 0.1251, 0.1251], ["In", "16e", 0.6228, 0.6228, 0.6228], ["As", "4a", 0, 0, 0], ["As", "24g", 0.5004, 0.25, 0.25], ["P", "4b", 0.5, 0.5, 0.5]], "relaxed_in": "r²SCAN+rVV10", "starting_structure": "an ordered model of a disordered alloy, made by putting other elements into a structure from the Materials Project or the Crystallography Open Database and relaxing it with the learned potential PET-OMat"}, "values": {"host_band_gap_eV": 0.53, "stable_charges": [0, -1], "transition_levels": [{"charges": "0/-1", "above_valence_band_eV": 0.3, "below_conduction_band_eV": 0.23}]}, "ground_state": {"method": "r²SCAN+rVV10", "program": "our DFT code", "energy_above_hull_meV_per_atom": 2, "magnetic_order": "none"}, "notes_on_the_results": {"notes": ["Charges from +3 to −3 were calculated, in a supercell of 64 atoms whose images lie 12.1 Å apart. There, at one mean-value k-point, away from Γ, VASP relaxed 31 defect structures with PBEsol, and then, with r²SCAN+rVV10, the best at each charge that the defect held. A relaxation stops, often at its first step in the second functional, once it is predicted to gain under 4 meV more in the first or 8 meV in the second, and that gain is counted. One that runs out of steps may have up to 50 meV left. The size correction (after Kumagai and Oba) uses a static permittivity of 14.5, from our DFT code's perturbation theory with r²SCAN. That functional gives this crystal a direct gap of only 0.26 eV, so the permittivity is a rough one, from a coarse k-mesh that avoids the points of high symmetry. Of two sites it is on the one that is lowest at a charge of −1, by 0.00 eV in PBEsol. Its other charges were started only there, and on another site its levels may differ.", "VASP then ran HSE06 on two of the defect's structures and on the perfect cell, with the atoms held. Those are the states that were stable in r²SCAN or might become so, and the hybrid hasn't tested any other charge. The valence-band top is the perfect cell's highest level, moved by r²SCAN's step from its k-point to the true top, and the gap of 0.5 eV is HSE06's by our DFT code.", "As the Fermi level rises through the gap, the defect's charge goes from 0 to −1. (0/−1) lies 0.30 eV above the valence-band top and 0.23 eV below the conduction-band bottom. No positive state was found to be stable in the gap.", "Counting from the valence-band top, the study from r²SCAN+rVV10's energies, in the same gap, has no level in the gap.", "At a charge of −1, with four unpaired electrons and 95% of the atoms' spin on one Fe, it has 1 P at 2.37 Å and 3 As at 2.47 Å, where In had 1 P at 2.58 Å and 3 As at 2.64 Å. At a charge of 0, with five unpaired electrons and 86% of the atoms' spin on one Fe, it has 1 P at 2.35 Å and 3 As at 2.42 to 2.45 Å, where In had 1 P at 2.58 Å and 3 As at 2.64 Å.", "The remaining notes are on the crystal's structure and ground state.", "In r²SCAN+rVV10, a gap as narrow as this crystal's is often half the real one, or less."]}, "run_times": {"this_property": ["Our DFT code, r²SCAN single point, 2 runs (16 atoms): 9 s (3×3×3 k-mesh) and 18 s (5×5×5 k-mesh) on 4 vCPUs (AMD EPYC).", "Our DFT code, r²SCAN single point with band energies (16 atoms, 4×4×4 k-mesh, bands at 32 k-points): 14 s on 16 vCPUs (AMD EPYC).", "Our DFT code, r²SCAN single point with band energies, 3 runs (16 atoms, 4×4×4 k-mesh): from 13 s (bands at 2 k-points) to 17 s (bands at 4 k-points) on 4 vCPUs (AMD EPYC), summing to 45 s.", "Our DFT code, HSE06 single point (16 atoms, 4×4×4 k-mesh): 1.7 min on 16 vCPUs (AMD EPYC).", "Our DFT code, HSE06 single point with band energies (16 atoms, 4×4×4 k-mesh, bands at 2 k-points): 2.8 min on 16 vCPUs (AMD EPYC).", "Our DFT code, r²SCAN DFPT permittivity and Born charges with their ground state (16 atoms, 3×3×3 k-mesh): 91 s on 16 vCPUs (AMD EPYC).", "Our DFT code, r²SCAN DFPT Γ-point phonons with their ground state (16 atoms, 3×3×3 k-mesh): 12 min on 16 vCPUs (AMD EPYC).", "pydefect, finite-size charge corrections, 36 runs: 2 to 4 s each on 4 vCPUs, summing to 77 s.", "Its runs, timed or not, include those on the perfect crystal, and the semilocal search for the defect's structures."]}}